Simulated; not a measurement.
{"formula": "ZrSe5", "space_group": "Cmcm", "property": "band gap", "method": {"name": "HSE06, without phonons or spin–orbit coupling", "program": "dft", "known_error": "In our tests HSE06 closed several narrow gaps, of up to 0.3 eV, and an optical one of 0.75 eV. A zero can also be false where the real crystal has a lower symmetry."}, "notes": ["The calculation keeps the crystal's symmetry, so it could miss a gap that needs orbitals or charges to order, or atoms to pair."], "caution": "The crystal's structure or ground state is in some doubt; see the notes after the results.", "structure": {"cell": {"a": 3.704, "b": 13.807, "c": 12.354}, "sites": [["Zr", "4c", 0, 0.1762, 0.25], ["Se", "4c", 0, 0.8221, 0.25], ["Se", "8f", 0, 0.2825, 0.0602], ["Se", "8f", 0, 0.441, 0.6541]], "relaxed_in": "r²SCAN+rVV10", "starting_structure": "a calculated one, made by putting other elements into a structure from the Materials Project or the Crystallography Open Database and relaxing it with the learned potential PET-OMat"}, "values": {"band_gap_eV": 0.0}, "ground_state": {"method": "r²SCAN+rVV10", "program": "dft", "energy_above_hull_meV_per_atom": 37, "band_gap_eV": 0.0, "magnetic_order": "none"}, "notes_on_the_results": {"notes": ["The bands touch, cross or nearly do, so any gap is under 0.05 eV.", "The band edges aren't followed once the gap has closed, so how far the bands overlap or have crossed is unknown.", "The remaining notes are on the crystal's structure and ground state.", "The ground state's bands, in r²SCAN+rVV10, touch or overlap only slightly, and that functional can close a real gap."]}, "run_times": {"this_property": ["HSE06 single point with band energies, 2 runs (12 atoms, 81 k-points): 2.9 min (bands at 5 k-points) and 6.8 min (bands at 13 k-points) on 16 vCPUs (AMD EPYC)."]}}